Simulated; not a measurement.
{"property": "core-level binding energies and their shifts (XPS)", "surface": "hydroxylated monoclinic ZrO₂(-111), with 4.5 bridging OH per nm²", "species": "HBr (hydrogen bromide), after a reaction on the surface. It is split into Br (bonded to the surface's Zr) and H (bonded to the surface's O). Within the adsorbate 1 Br–H bond opened. Within the slab 1 Zr–O bond opened.", "structure_from": "r²SCAN+rVV10 in our DFT code relaxed it, after a search with a learned potential. That search was for the whole adsorbate and met this product on the way, so other products may lie lower, and the barrier to it wasn't calculated. In that functional it lies at -1.92 eV from the clean slab and the free adsorbate.", "series": ["Core levels of the products of the adsorption of the hydrides of Ge, As, Se and Br on hydroxylated monoclinic ZrO₂(-111), with 4.5 bridging OH per nm², changing the element", "Core levels of the products of the adsorption of the hydrogen halides on hydroxylated monoclinic ZrO₂(-111), with 4.5 bridging OH per nm², changing the halogen", "Core levels of the products of the adsorption of HBr on hydroxylated crystalline oxides, changing the oxide", "Core levels of the products of the adsorption of HBr on monoclinic ZrO₂(-111), changing how the surface is ended"], "slab": "The slab was cut from the bulk crystal, with 3 trilayers, of which the lowest is held. Water was split on it, at places that were sought with the learned potential PET-MAD and ranked in r²SCAN+rVV10. Its back has the same ending, which is held too. Here its cell has 13 H, 78 O, 36 Zr and Br in all, on 1.33 nm², which makes 0.75 of the added species per nm². Every OH bridges two Zr, whereas half of those on the like face of HfO₂ are terminal, so the two differ in their sites as well as their cation.", "definition": "A binding energy is the energy that takes one electron out of that atom's core shell, with the other electrons relaxed and the nuclei held, as in the main line of an X-ray photoelectron spectrum (XPS). It counts from the clean face's vacuum level, with the substrate's own lines held where they are on the clean face, as spectra are aligned in practice. A measured spectrum counts from the sample's Fermi level, and so lies several eV lower, so it's the distances between the lines here, the substrate's included, that compare with one. A shift is this line less the other, so that a positive one is a higher binding energy. Its initial-state part is the change in the depth of the shell's Kohn–Sham level without a hole, and its final-state part is the rest, which is negative where the hole is better screened. Satellites, multiplets and vibrations are left out.", "method": "Plane-wave PAW DFT in VASP 6.6.1, in r²SCAN, HSE06 and PBEsol, all on that one structure, with a cutoff of 450 eV, real-space projectors, Gaussian smearing of 0.05 eV, the Γ point, and the Coulomb kernel cut off across the vacuum. The PAW files are H, O, Zr_sv and Br_GW. Each energy is the difference of two self-consistent total energies, with and without the hole (ΔSCF). The hole is spherical and has no spin, and the rest of the core is frozen. The runs have no spin. The electron leaves the slab. Our own classical correction turns the thin slab, with a hole in every cell, into a thick solid with one hole. It treats the hole as a charge in a layered dielectric (after Komsa and Pasquarello, Phys. Rev. Lett. 110, 095505, 2013), whose permittivity is the slab's own answer to a field in r²SCAN. With a hole the bands' fillings are held, with few or no empty bands, so VASP's warnings of too few bands and of their order are expected. The energy is minimised until a step gains under 3 meV, or for at most 16 steps (twice, if those still gain over 30), in PBEsol from the ground state's orbitals, and then in each other functional from the last one's. That aims at the state which grows out of the ground state, though where the hole pulls an empty level down, electrons can drift into it. Charges are Bader's, from critic2, and count the hole's own. They're only a rough guide to a shift, since a hole makes its atom's basin swell, and the border between two atoms of one element moves easily. So a species' gain of Bader electrons overstates what the hole draws from the slab, most of all where its atom is bonded to the surface. A bond here is a distance within about 0.4 Å of the sum of two covalent radii.", "scale": "The calculation gives only differences, so each functional is made to match one measured line of each element, which no shift depends on: Br 3d5/2 at 77.36 eV in HBr gas (as given by Beach, 1985); Zr 3d5/2 at 178.8 eV from the Fermi level in zirconium (as given by the X-Ray Data Booklet), with HSE06 made to match r²SCAN on ZrCl4 gas instead; O 1s at 539.9 eV in H2O gas (as given by Ozaki et al., 2016). ", "known_errors": "Our lab check was on OH, water and small molecules on oxides, half of them on TiO₂. r²SCAN missed 14 measured shifts between two lines of one element in one sample by 0.30 eV on average, or 11% of their mean size (HSE06 by 0.31 eV and PBEsol by 0.29 eV), and by 1.1 at most, and had the right sign in 14 of the 14 of 0.2 eV or more. It missed 4 distances between lines of unlike elements by 0.34 eV on average, or 0.16% (HSE06 by 0.26 eV and PBEsol by 0.53 eV), and by 0.5 at most. That met our own marks. It had no case like this one, with such a species on this sort of substrate, so these values' errors may be larger. A transition metal's own line in a compound is less sure: r²SCAN missed 6 measured shifts of Ti, Cr, Fe and Co between gases by 0.45 eV on average, or 18% (HSE06 by 0.30 eV). The scale of Zr is set in a metallic crystal, and carries over to other materials less well. On such scales r²SCAN's binding energies of gases were off from measurements by -0.1 to +0.1 eV for Sn, -1.2 to -0.3 eV for Ti, -1.1 to -0.3 eV for Cr, +0.3 to +0.4 eV for Fe and +0.2 to +0.9 eV for Co (at most 0.3%), and no other element was tested. A distance between such a line and another element's has that error too, and shifts between like compounds should be surer. On the molecules by which we chose the PAW files, r²SCAN's shifts differed on average from those of all-electron PySCF, whose whole core relaxes, by 0.08 eV for Br (3%; 4 molecules; 0.01 eV in the final-state part alone), 0.05 eV for Zr (2%; 4 molecules; 0.05 eV in the final-state part alone) and 0.03 eV for O (2%; 8 molecules; 0.05 eV in the final-state part alone). In tests on a few insulators and semiconductors, a line moved by 0.03 eV on average and 0.16 at most with the holes twice as far apart, at the same coverage (21 holes, in PBEsol); by 0.03 eV on average and 0.10 at most with a thicker slab (9 holes, in PBEsol); by 0.01 eV on average and 0.08 at most with a finer k-mesh (15 holes, in PBEsol); by 0.03 eV on average and 0.13 at most with a cutoff of 600 eV and exact projectors (9 holes, in r²SCAN). Between our thin slabs of one compound, the distance of the substrate's own lines from each other varies by up to about 0.4 eV (0.7 in SrTiO₃). No shift of a surface species from a free molecule was checked against measurements, and such a one also has the error of the face's vacuum level. The lines are for this coverage, and include the field of the species in the other cells. In three PBEsol tests outside metals, a quarter of the coverage moved a line by 0.14 to 0.37 eV, or 14 to 27% of the species' change to the vacuum level. A line also depends on its structure: bonds 0.02 Å shorter moved one molecule's Hf 4f by 0.22 eV.", "substrate": {"about": "Its own lines are of a hole on one atom near the clean slab's middle, which is only 5 Å under its outermost atoms, moved by their initial-state shifts to the mean of that element's atoms there.", "binding_energy_eV": {"Zr 3d5/2": {"r²SCAN": 186.1, "HSE06": 186.12, "PBEsol": 185.78}, "O 1s": {"r²SCAN": 534.66, "HSE06": 534.63, "PBEsol": 534.83}}, "standard_deviation_of_those_atoms'_levels_in_r²SCAN_eV": {"Zr": 0.05, "O": 0.22}, "electronic_permittivity_in_the_slab's_middle_in_r²SCAN": 4.9, "change_of_the_vacuum_level_from_the_clean_face's_in_r²SCAN_eV": 0.36}, "lines": [{"line": "Br 3d5/2", "atom": "Br1", "which_is": "Br, bonded to Zr of the surface", "atoms_like_it_with_itself": 1, "bond_lengths_ang": {"surface Zr": [2.79]}, "hydrogen_bonds": ["accepted from O, 2.58 Å from the H", "accepted from O, 2.29 Å from the H"], "height_over_the_clean_face's_outermost_heavy_atom_ang": 1.1, "binding_energy_eV": {"r²SCAN": 73.22, "HSE06": 73.23, "PBEsol": 73.3}, "shifts": [{"from": "free HBr's Br bonded to H", "eV": {"r²SCAN": -4.14, "HSE06": -4.13, "PBEsol": -4.06}, "initial-state_part_in_r²SCAN_eV": -1.78, "final-state_part_in_r²SCAN_eV": -2.36}], "in_r²SCAN": {"bader_charge_without_and_with_the_hole_e": [-0.72, 0.04], "species'_gain_of_bader_electrons_with_the_hole": 0.24, "correction_for_the_hole's_images_already_included_eV": 2.54}}, {"line": "Zr 3d5/2", "atom": "Zr2", "which_is": "surface Zr bonded to 6 O, and to Br of the species", "atoms_like_it_with_itself": 1, "bond_lengths_ang": {"O": [2.08, 2.11, 2.14, 2.18, 2.19, 2.26], "species Br": [2.79]}, "height_over_the_clean_face's_outermost_heavy_atom_ang": -1.7, "binding_energy_eV": {"r²SCAN": 186.2, "HSE06": 186.22, "PBEsol": 185.87}, "shifts": [{"from": "the substrate's own line", "eV": {"r²SCAN": 0.09, "HSE06": 0.09, "PBEsol": 0.09}, "initial-state_part_in_r²SCAN_eV": 0.1, "final-state_part_in_r²SCAN_eV": -0.01}], "in_r²SCAN": {"bader_charge_without_and_with_the_hole_e": [2.61, 2.62], "correction_for_the_hole's_images_already_included_eV": 2.23}}, {"line": "O 1s", "atom": "O3", "which_is": "surface O bonded to 2 H and Zr", "atoms_like_it_with_itself": 1, "bond_lengths_ang": {"H": [0.97, 0.99], "Zr": [2.31]}, "hydrogen_bonds": ["donated to Br, 2.29 Å from the H"], "height_over_the_clean_face's_outermost_heavy_atom_ang": 1.0, "binding_energy_eV": {"r²SCAN": 538.37, "HSE06": 538.4, "PBEsol": 538.28}, "shifts": [{"from": "the substrate's own line", "eV": {"r²SCAN": 3.71, "HSE06": 3.77, "PBEsol": 3.45}, "initial-state_part_in_r²SCAN_eV": 1.78, "final-state_part_in_r²SCAN_eV": 1.93}], "in_r²SCAN": {"bader_charge_without_and_with_the_hole_e": [-1.33, -0.89], "correction_for_the_hole's_images_already_included_eV": 2.5}}], "agreement_of_the_functionals": {"shifts_whose_sign_they_agree_on": 2, "shifts_whose_sign_they_disagree_on": 0, "other_shifts_within_0.1_eV_of_zero_in_one_or_more": 1, "their_mean_span": "0.14 eV, or 5% of the shifts' mean size"}, "clean_face's_top_atoms'_binding_energies_in_r²SCAN_eV": ["O bonded to H and 2 Zr, 0.0 Å deep: 535.68", "O bonded to H and 2 Zr, 0.3 Å deep: 536.22", "Zr bonded to 7 O, 1.2 Å deep: 186.55", "O bonded to 3 Zr, 1.2 Å deep: 534.07", "Zr bonded to 6 O, 1.7 Å deep: 185.88", "O bonded to 4 Zr, 2.6 Å deep: 534.58", "Zr bonded to 7 O, 2.0 Å deep: 186.24", "O bonded to 3 Zr, 1.8 Å deep: 534.34", "O bonded to 3 Zr, 2.8 Å deep: 534.17"], "structure": {"about": "In Å, with z along the outward normal. The atoms with lines are numbered, and the rest of the species and the slab's nearest atoms follow.", "cell_ang": [[11.97, 0.0, 0.0], [-4.981, 11.115, 0.0], [0.0, 0.0, 22.0]], "atoms": ["Br1 0.00 0.00 0.00", "Zr2 0.23 0.20 -2.77", "O3 2.68 1.75 -0.11", "H 2.20 2.58 0.01", "H 2.04 1.03 0.09", "O -1.75 -0.41 -2.59", "O 0.63 -1.77 -3.42", "O -0.87 2.03 -2.61", "O 2.28 -0.21 -2.18", "O 1.46 1.81 -3.60", "O -0.17 0.18 -5.00", "Zr 3.27 1.75 -2.35", "H -0.92 -2.28 -0.80", "O 2.16 3.62 -1.97", "H 5.38 1.16 -0.67", "O 4.96 0.70 -1.40", "Zr -2.89 1.42 -2.73", "O 4.70 3.36 -2.27", "Zr 0.96 -1.66 -5.53", "Zr 0.35 3.66 -3.03", "Zr 2.75 -2.21 -2.70", "O -1.42 -2.90 -1.35", "Zr 1.15 1.73 -5.82", "O 2.28 -0.09 -5.66"]}, "run_times": ["the ground state of a slab in VASP, in PBEsol and then r²SCAN and then HSE06, with its answer to a field (128 atoms): 5,369 s on 16 vCPUs (AMD EPYC).", "a core hole of a slab in VASP, in PBEsol and then r²SCAN and then HSE06, 3 runs (128 atoms): 1,714 to 2,167 s each on 16 vCPUs (AMD EPYC, Intel Xeon)."]}